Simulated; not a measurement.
{"formula": "Mg5Te4Se", "space_group": "P3m1", "property": "dielectric response", "method": {"name": "r²SCAN perturbation theory for the field, and r²SCAN+rVV10 finite displacements for the vibrations, at 0 K", "program": "dft", "known_error": "In our tests against measurements, in r²SCAN, electronic permittivities of main-group and closed-shell compounds were typically 4% too high (65 crystals), and static ones under 20 were 4% off (85, mostly measured at room temperature)."}, "notes": ["The indices and the reflectance, at normal incidence, hold well below the gap and above the vibrations, and the polarisability is by Clausius and Mossotti's relation. A single permittivity is a mean over directions, and the single index and the reflectance follow from the mean electronic permittivity. The principal indices are listed lowest first, and the birefringence is their spread.", "Tensors have x along a and y in the plane of a and b, and a Born tensor is that of the atom at its site's listed position, with a row for each direction of the field. An element's sites are numbered in the structure's order.", "The listed frequencies are harmonic, at Γ and transverse, with each degenerate set given once. Stability away from Γ wasn't calculated.", "The static permittivity is for a cell that keeps its shape, so it leaves out any part from a piezoelectric strain.", "The values leave out spin–orbit coupling.", "The remaining notes are on the crystal's structure and ground state.", "The gap in r²SCAN+rVV10 is typically 20 to 30% too narrow, by our tests.", "With spin–orbit coupling a gap in r²SCAN+rVV10 is usually too narrow, so it needn't be nearer the real one than the gap without."], "caution": "Some of these results are doubtful; see the notes after them.", "values": {"static_permittivity": 7.28, "electronic_permittivity": 4.86, "ionic_permittivity": 2.41, "refractive_index": 2.2, "principal_refractive_indices": [2.198, 2.198, 2.219], "birefringence": 0.022, "reflectance_below_the_gap": 0.141, "electronic_polarisability_Å3_per_formula_unit": 42.8, "static_permittivity_tensor": [[7.12, 0, 0], [0, 7.12, 0], [0, 0, 7.59]], "electronic_permittivity_tensor": [[4.83, 0, 0], [0, 4.83, 0], [0, 0, 4.92]], "born_charges_e": [{"site": "Mg1", "mean": 2.06, "tensor": [[1.96, 0, 0], [0, 1.96, 0], [0, 0, 2.26]]}, {"site": "Mg2", "mean": 2.07, "tensor": [[1.97, 0, 0], [0, 1.97, 0], [0, 0, 2.27]]}, {"site": "Mg3", "mean": 1.88, "tensor": [[1.86, 0, 0], [0, 1.86, 0], [0, 0, 1.94]]}, {"site": "Mg4", "mean": 1.88, "tensor": [[1.85, 0, 0], [0, 1.85, 0], [0, 0, 1.93]]}, {"site": "Mg5", "mean": 1.88, "tensor": [[1.85, 0, 0], [0, 1.85, 0], [0, 0, 1.93]]}, {"site": "Mg6", "mean": 1.87, "tensor": [[1.87, 0, 0], [0, 1.87, 0], [0, 0, 1.88]]}, {"site": "Mg7", "mean": 1.87, "tensor": [[1.88, 0, 0], [0, 1.88, 0], [0, 0, 1.85]]}, {"site": "Mg8", "mean": 1.88, "tensor": [[1.85, 0, 0], [0, 1.85, 0], [0, 0, 1.93]]}, {"site": "Mg9", "mean": 1.88, "tensor": [[1.85, 0, 0], [0, 1.85, 0], [0, 0, 1.93]]}, {"site": "Mg10", "mean": 1.88, "tensor": [[1.85, 0, 0], [0, 1.85, 0], [0, 0, 1.95]]}, {"site": "Te1", "mean": -1.89, "tensor": [[-1.82, 0, 0], [0, -1.82, 0], [0, 0, -2.01]]}, {"site": "Te2", "mean": -1.89, "tensor": [[-1.84, 0, 0], [0, -1.84, 0], [0, 0, -2.01]]}, {"site": "Te3", "mean": -1.88, "tensor": [[-1.85, 0, 0], [0, -1.85, 0], [0, 0, -1.93]]}, {"site": "Te4", "mean": -1.88, "tensor": [[-1.86, 0, 0], [0, -1.86, 0], [0, 0, -1.93]]}, {"site": "Te5", "mean": -1.87, "tensor": [[-1.84, 0, 0], [0, -1.84, 0], [0, 0, -1.93]]}, {"site": "Te6", "mean": -1.88, "tensor": [[-1.86, 0, 0], [0, -1.86, 0], [0, 0, -1.93]]}, {"site": "Te7", "mean": -1.88, "tensor": [[-1.85, 0, 0], [0, -1.85, 0], [0, 0, -1.93]]}, {"site": "Te8", "mean": -1.88, "tensor": [[-1.86, 0, 0], [0, -1.86, 0], [0, 0, -1.93]]}, {"site": "Se1", "mean": -2.06, "tensor": [[-2.02, 0, 0], [0, -2.02, 0], [0, 0, -2.13]]}, {"site": "Se2", "mean": -2.05, "tensor": [[-2.02, 0, 0], [0, -2.02, 0], [0, 0, -2.13]]}], "infrared_active_frequencies_cm-1": [15, 16, 28, 28, 35, 36, 37, 38, 39, 49, 51, 71, 75, 98, 106, 119, 124, 135, 225, 225, 238, 247, 247, 248, 248, 249, 249, 250, 250, 270, 274, 276, 279, 283, 288, 292, 312, 317], "permittivity_that_each_adds": [0.0, 0.0, 0.0, 0.0, 0.0, 0.0, 0.01, 0.0, 0.0, 0.0, 0.0, 0.0, 0.0, 0.0, 0.0, 0.0, 0.0, 0.0, 0.33, 0.01, 0.79, 0.0, 0.0, 0.01, 0.01, 0.14, 0.1, 0.01, 0.91, 0.01, 0.04, 0.0, 0.0, 0.0, 0.0, 0.0, 0.02, 0.0], "other_optical_frequencies_cm-1": [], "highest_polar_longitudinal_frequency_cm-1": 319}, "structure": {"cell": {"a": 4.49, "c": 36.491}, "sites": [["Mg", "1a", 0, 0, 0], ["Mg", "1a", 0, 0, 0.1911], ["Mg", "1a", 0, 0, 0.3821], ["Mg", "1a", 0, 0, 0.5881], ["Mg", "1a", 0, 0, 0.794], ["Mg", "1b", "1/3", "2/3", 0.0878], ["Mg", "1b", "1/3", "2/3", 0.2788], ["Mg", "1b", "1/3", "2/3", 0.4851], ["Mg", "1b", "1/3", "2/3", 0.691], ["Mg", "1b", "1/3", "2/3", 0.897], ["Te", "1a", 0, 0, 0.1145], ["Te", "1a", 0, 0, 0.3056], ["Te", "1a", 0, 0, 0.5115], ["Te", "1a", 0, 0, 0.7175], ["Te", "1a", 0, 0, 0.9234], ["Te", "1b", "1/3", "2/3", 0.4085], ["Te", "1b", "1/3", "2/3", 0.6145], ["Te", "1b", "1/3", "2/3", 0.8205], ["Se", "1b", "1/3", "2/3", 0.0175], ["Se", "1b", "1/3", "2/3", 0.2086]], "relaxed_in": "r²SCAN+rVV10", "starting_structure": "a calculated one from the Alexandria database"}, "ground_state": {"method": "r²SCAN+rVV10", "program": "dft", "energy_above_hull_meV_per_atom": 19, "magnetic_order": "none"}, "notes_on_the_results": {"notes": ["Of the 2.41 that the ions add to the mean permittivity, 0.91 comes from the vibration at 250 cm⁻¹ (kinetic energy 84% Mg and 16% Te), 0.79 from that at 238 cm⁻¹ (85% Mg and 13% Te) and 0.33 from that at 225 cm⁻¹ (76% Mg and 23% Se). The polar vibrations' mean frequency, weighted by what each adds and taken over inverse squares, is 243 cm⁻¹. That leaves out those under 225 cm⁻¹, which together add only 0.02.", "The lowest optical vibration's kinetic energy is 69% Te, 17% Mg and 14% Se, and the highest one's 82% Mg and 16% Se.", "The lowest frequency is too near zero to tell whether the crystal would distort, since for such a vibration a real one under 20 cm⁻¹ can't be told from an imaginary one."]}, "run_times": {"this_property": ["r²SCAN+rVV10 finite-difference Γ-point phonons with their ground state (20 atoms, 36 k-points): 5.7 min on 16 vCPUs (AMD EPYC).", "r²SCAN DFPT permittivity and Born charges with their ground state (20 atoms, 36 k-points, further k-points of its own for the field's response): 88 s on 16 vCPUs (AMD EPYC).", "Together these used 1.9 vCPU-hours."]}}